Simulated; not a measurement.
{"formula": "K2U3TaO12", "space_group": "C2/m", "property": "effective masses", "method": {"name": "r²SCAN+U without spin–orbit coupling or phonons, as the bare bands' conductivity masses, averaged over each edge's carriers at 300 K", "program": "The DFT code and BoltzTraP2 26.3.1"}, "notes": ["A carrier's mass is the harmonic mean over directions.", "The distance to the next band is the least at one k-point, among the states within 0.1 eV of the edge.", "The moments are held in their order, which a real crystal may have lost at 300 K. Another order, even of nearly the same energy, can halve or double a heavy mass.", "Values are capped at 50 mₑ. A heavier mass is only rough, and the interpolation's noise can make it far too light.", "These masses can depend strongly on the U, and with the same U two codes differed by a quarter in one of our tests. Real carriers in such a crystal may hop as small polarons, which are left out.", "In reality an actinide's 5f bands are much changed by spin–orbit coupling and by correlation, which are left out, so the figures for any edge that is made of them are only a rough guide.", "The remaining notes are on the crystal's structure and ground state.", "The ground state's moments on uranium are the spins alone, without the orbital moments that spin–orbit coupling brings. The real moments on uranium, and their order, may be quite different, or they may vanish.", "In our tests on UO₂, CeO₂ and CeF₃, the gap in r²SCAN+U was about 1 to 3 eV too narrow (against the measured gaps in Chen and Kaltsoyannis, J. Phys. Chem. C 126, 11426, 2022; Lukens et al., Chemical Science, 2023; and Itoh et al., Journal of Luminescence, 2009).", "With spin–orbit coupling a gap in r²SCAN+U is usually too narrow, so it needn't be nearer the real one than the gap without.", "r²SCAN+U can choose the wrong magnetic order, or give one to a crystal that really has none.", "With a U, an order of the f orbitals can distort a crystal far more than it really does."], "caution": "Some of these results are doubtful; see the notes after them.", "values": {"electron_mass_mₑ": 39, "electron_masses_by_direction_mₑ": {"along b": 13, "at 7° from the normal to the ab plane": "over 50", "at 7° from a": "over 50"}, "electron_density_of_states_mass_mₑ": 22, "effective_density_of_conduction_states_at_300_K_per_cm3": 2.7e+21, "distance_to_the_next_conduction_band_of_its_spin_eV": 0.0, "hole_mass_mₑ": "over 50", "hole_masses_by_direction_mₑ": {"at 20° from the normal to the ab plane": "over 50", "along b": "over 50", "along [10−1]": "over 50"}, "hole_density_of_states_mass_mₑ": 21, "effective_density_of_valence_states_at_300_K_per_cm3": 2.5e+21, "distance_to_the_next_valence_band_of_its_spin_eV": 0.93}, "structure": {"cell": {"a": 13.187, "b": 7.962, "c": 7.661, "beta": 123.57}, "sites": [["K", "4i", 0.3141, 0, 0.9706], ["U", "2a", 0, 0, 0], ["U", "4f", 0.25, 0.25, 0.5], ["Ta", "2c", 0, 0, 0.5], ["O", "4i", 0.0619, 0, 0.8017], ["O", "4i", 0.3139, 0, 0.5713], ["O", "8j", 0.1229, 0.1744, 0.5618], ["O", "8j", 0.1335, 0.1957, 0.1866]], "relaxed_in": "r²SCAN+U (U = 1 eV on uranium)", "starting_structure": "a calculated one from the Alexandria database"}, "ground_state": {"method": "r²SCAN+U", "program": "dft", "energy_above_hull_meV_per_atom": 73, "magnetic_order": "antiferromagnetic", "kind_of_order_is_decided_in_this_method": false}, "notes_on_the_results": {"notes": ["Electrons: 13.1 mₑ along b, 1600 at 7° from the normal to the ab plane and 2900 at 7° from a, with a harmonic mean of 38.8. Their density-of-states mass, with all bands and valleys, is 22.4 mₑ. At the edge's own wavevector, the next band of its spin lies 0.01 eV higher. Among the states within 0.1 eV of the edge, that vertical distance falls to zero.", "Holes: 860 mₑ at 20° from the normal to the ab plane, 2500 along b and over 100000 along [10−1], with a harmonic mean of 1900. Their density-of-states mass, with all bands and valleys, is 21.5 mₑ. At the edge's own wavevector, the next band of its spin lies 0.98 eV lower. Among the states within 0.1 eV of the edge, that vertical distance falls to about 0.93 eV.", "The gap of these bands, 1.48 eV, is well under HSE06's, 2.91, so their edges may be other states than the real ones, or have other shapes.", "The magnetic cell is twice as large as the crystal's primitive cell. That folds the bands, so the next band can be the same one, brought from another wavevector.", "The interpolation failed our checks on a uniform k-mesh of 84 points, so these masses are from one of 240, with any finer points near the band edges.", "The remaining notes are on the crystal's structure and ground state.", "The crystal's relaxation began in space group R-3m with 18 atoms in the primitive cell, and didn't keep that symmetry.", "The magnetic order is undecided, since the lowest states are too close to rank with confidence. The spins lie 7.7 Å or more apart and hardly couple, so they would be paramagnetic at all but the lowest temperatures.", "The ground state's band edges weren't searched for again with spin–orbit coupling, so its gap with that may be too wide."], "on_the_method": {"known_error": "We have no test on magnets or on bands as narrow as its electrons' and holes', whose masses depend strongly on the functional and the U, and whose real carriers often hop as small polarons."}}, "run_times": {"this_property": ["r²SCAN+U single point with band energies, 9 runs (36 atoms, 64 k-points, spin-polarised): from 67 s (bands at 28 k-points) to 12 min (bands at 320 k-points) on 16 vCPUs, summing to 60 min.", "BoltzTraP2, band interpolation and Boltzmann transport, 2 runs (36 atoms, 22 bands): 4 s (41 irreducible k-points) and 5 s (195 irreducible k-points) on 4 vCPUs (AMD EPYC).", "Together these used 16 vCPU-hours."]}}